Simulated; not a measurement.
{"formula": "Rb2Te", "space_group": "Fm-3m", "property": "band gap under pressure", "method": {"name": "r²SCAN+rVV10, from cells of slightly less and more volume with the shape and atoms relaxed, at 0 K", "program": "dft", "known_error": "In our tests of r²SCAN on nine mostly stiff crystals without moments, the gap's dE/d ln V was on average 1.0 eV from the measured one and its dE/dP 7 meV per GPa, though a soft crystal's error per GPa can be many times that."}, "notes": ["The slopes leave out spin–orbit coupling, which can change them.", "The remaining notes are on the crystal's structure and ground state.", "A real form can lie above another if it is made at high pressure or temperature. DFT can also misrank two forms, as r²SCAN puts rutile above anatase, and hcp Co above bcc.", "The gap in r²SCAN+rVV10 is typically 20 to 30% too narrow, by our tests.", "With spin–orbit coupling a gap in r²SCAN+rVV10 is usually too narrow, so it needn't be nearer the real one than the gap without."], "caution": "The crystal's structure or ground state is in some doubt; see the notes after the results.", "values": {"gap_slope_with_pressure_meV_per_GPa": 120, "gap_slope_with_log_volume_eV": -1.62, "least_direct_gap_slope_with_log_volume_eV": -2.61, "hydrostatic_bulk_modulus_GPa": 13.5}, "structure": {"cell": {"a": 8.476}, "sites": [["Rb", "8c", 0.25, 0.25, 0.25], ["Te", "4a", 0, 0, 0]], "relaxed_in": "r²SCAN+rVV10", "starting_structure": "a calculated one from the Materials Project"}, "ground_state": {"method": "r²SCAN+rVV10", "program": "dft", "energy_above_hull_meV_per_atom": 8, "band_gap_eV": 2.22, "band_gap_with_spin_orbit_eV": 2.03, "magnetic_order": "none"}, "notes_on_the_results": {"notes": ["With 2% less and more volume (steps of 0.02 in ln V), and the shape and atoms relaxed, the pressure changes by +0.28 and −0.26 GPa, which is a bulk modulus of 13.5 GPa.", "The r²SCAN+rVV10 gap changes by +32 meV when squeezed and by −32 meV when stretched, so dE/d ln V is −1.62 eV and dE/dP is 120.1 meV per GPa.", "The least direct gap changes by +53 meV when squeezed and by −52 meV when stretched, so its dE/d ln V is −2.61 eV and its dE/dP is 193.7 meV per GPa.", "The remaining notes are on the crystal's structure and ground state.", "The crystal lies 8 meV per atom above another structure of this formula, one from the Materials Project in space group Pnma."]}, "run_times": {"this_property": ["r²SCAN+rVV10 relaxation in a fixed cell, 3 runs (3 atoms, 7×7×7 k-mesh, 1 step): 7 to 8 s each on 4 vCPUs (AMD EPYC), summing to 23 s.", "r²SCAN+rVV10 single point with band energies, 3 runs (3 atoms, 4×4×4 k-mesh, bands at 23 k-points): 5 to 6 s each on 4 vCPUs (AMD EPYC), summing to 16 s.", "Together these used 2.6 vCPU-minutes."]}}